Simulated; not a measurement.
{"formula": "PaPdCu4", "space_group": "F-43m", "property": "plasma frequency and Fermi velocity", "method": {"name": "r²SCAN", "program": "The DFT code and BoltzTraP2 26.3.1", "known_error": "In our tests on 28 metals, its plasma frequencies missed the measured ones by 13% in the median and were mostly too high, most of all in the magnets Fe and FeSn, at 1.7 and 2.6 times the measured."}, "notes": ["BoltzTraP2 interpolated the bands from 511 irreducible k-points. The sums over the Fermi surface are at 300 K, without spin–orbit coupling. The plasma frequency is Drude's, unscreened. All electrons are taken to have one mean free path λ, which isn't calculated. Correlations that make electrons heavier are left out.", "In reality an actinide's 5f bands are much changed by spin–orbit coupling and by correlation, which are left out, so these figures are only a rough guide wherever those bands reach the Fermi level.", "The remaining notes are on the crystal's structure and ground state.", "Few compounds of Pa have been made, so a missing competing phase is likelier than usual.", "DFT can miss strong correlation in the 5f bands of protactinium, so the real states at the Fermi level may be quite different."], "values": {"plasma_frequency_eV": 3.14, "rms_fermi_velocity_1e5_m_per_s": 2.9, "resistivity_times_mean_free_path_1e-16_ohm_m2": 14.8}, "structure": {"cell": {"a": 7.02}, "sites": [["Pa", "4a", 0, 0, 0], ["Pd", "4c", 0.25, 0.25, 0.25], ["Cu", "16e", 0.6238, 0.6238, 0.6238]], "relaxed_in": "r²SCAN", "starting_structure": "a calculated one from the Open Quantum Materials Database"}, "ground_state": {"method": "r²SCAN", "program": "dft", "energy_above_hull_meV_per_atom": 0, "magnetic_order": "none"}, "notes_on_the_results": {"notes": ["On their own k-mesh, these sums have 0.65 states per eV and atom at the Fermi level."]}, "run_times": {"this_property": ["r²SCAN single point with band energies, 6 runs (6 atoms, 8×8×8 k-mesh): from 9 s (bands at 45 k-points) to 39 s (bands at 320 k-points) on 4 vCPUs (Intel Xeon), summing to 2.5 min.", "r²SCAN single point with band energies (6 atoms, 8×8×8 k-mesh, bands at 511 k-points): 25 s on 16 vCPUs (Intel Xeon).", "BoltzTraP2, band interpolation and Boltzmann transport, 4 runs (6 atoms, 2 bands): from 4 s (45 irreducible k-points) to 6 s (511 irreducible k-points) on 4 vCPUs (AMD EPYC), summing to 19 s.", "Together these used 18 vCPU-minutes."]}}